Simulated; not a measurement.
{"formula": "Ho2Sb5", "space_group": "P2_1/m", "property": "electric field gradients and quadrupole couplings", "method": {"name": "r²SCAN+rVV10", "program": "our DFT code", "known_error": "In our tests on 74 crystals, 83 quadrupole couplings of various elements lay typically 10% from the measured ones, and within 25% four times in five, though small ones can be far off."}, "notes": ["The gradients are for atoms at rest. Vzz is the tensor's principal value of largest size. A coupling is the size of eQVzz/h, for the isotope's tabulated quadrupole moment Q (Stone, IAEA, INDC(NDS)-0833, 2021). A site's number counts its element's sites in the structure's order.", "Spin–orbit coupling is left out, which can move the gradients at and beside Sb. In our tests it moved some heavy elements' by next to nothing, and Bi's in Bi₂Se₃ by over half.", "In our tests on five metals of lanthanides with 4f in the core, each relaxed in both codes, our DFT code's and VASP's gradients at atoms other than the lanthanide and Pt differed by up to a quarter, and small ones and their asymmetries by more.", "Any hyperfine field from the 4f moments of Ho is left out.", "The remaining notes are on the crystal's structure and ground state.", "Ho is calculated as trivalent, with its 4f electrons held in the core, so their moment and levels are left out. Its PAW file is pslibrary's, regenerated with an added f projector that was set by agreement with VASP.", "The ground state's values with spin–orbit coupling are our DFT code's without it, plus the changes that VASP finds in r²SCAN, since our DFT code can't add it with our PAW files that hold 4f electrons in the core."], "caution": "Some of these results are doubtful; see the notes after them.", "structure": {"cell": {"a": 13.053, "b": 4.177, "c": 14.587, "beta": 102.34}, "sites": [["Ho", "2e", 0.0473, 0.25, 0.3622], ["Ho", "2e", 0.3312, 0.25, 0.5777], ["Ho", "2e", 0.3386, 0.25, 0.8548], ["Ho", "2e", 0.6079, 0.25, 0.7711], ["Sb", "2e", 0.0289, 0.25, 0.0968], ["Sb", "2e", 0.1389, 0.25, 0.6771], ["Sb", "2e", 0.2789, 0.25, 0.0598], ["Sb", "2e", 0.2859, 0.25, 0.3481], ["Sb", "2e", 0.5747, 0.25, 0.2655], ["Sb", "2e", 0.5754, 0.25, 0.5517], ["Sb", "2e", 0.5803, 0.25, 0.9753], ["Sb", "2e", 0.8468, 0.25, 0.1736], ["Sb", "2e", 0.857, 0.25, 0.4813], ["Sb", "2e", 0.8604, 0.25, 0.7788]], "relaxed_in": "r²SCAN+rVV10", "starting_structure": "a measured one from the Crystallography Open Database"}, "values": {"sites": {"Ho1": {"Vzz_1e21_V_per_m2": null}, "Ho2": {"Vzz_1e21_V_per_m2": null}, "Ho3": {"Vzz_1e21_V_per_m2": null}, "Ho4": {"Vzz_1e21_V_per_m2": null}, "Sb1": {"Vzz_1e21_V_per_m2": 6.39, "asymmetry": 0.84, "Vzz_axis": "towards a neighbouring Sb", "isotope": "121Sb", "quadrupole_coupling_size_MHz": 83.9, "highest_NQR_line_MHz": 22.8}, "Sb2": {"Vzz_1e21_V_per_m2": -47.5, "asymmetry": 0.19, "Vzz_axis": "at 88° to its shortest bond (to Sb)", "isotope": "121Sb", "quadrupole_coupling_size_MHz": 624, "highest_NQR_line_MHz": 186}, "Sb3": {"Vzz_1e21_V_per_m2": -41.5, "asymmetry": 0.07, "Vzz_axis": "at 89° to its shortest bond (to Sb)", "isotope": "121Sb", "quadrupole_coupling_size_MHz": 545, "highest_NQR_line_MHz": 163}, "Sb4": {"Vzz_1e21_V_per_m2": -38.5, "asymmetry": 0.04, "Vzz_axis": "at 88° to its shortest bond (to Sb)", "isotope": "121Sb", "quadrupole_coupling_size_MHz": 506, "highest_NQR_line_MHz": 152}, "Sb5": {"Vzz_1e21_V_per_m2": 1.38, "asymmetry": 0.37, "Vzz_axis": "along a", "isotope": "121Sb", "quadrupole_coupling_size_MHz": 18.1, "highest_NQR_line_MHz": 5.29}, "Sb6": {"Vzz_1e21_V_per_m2": -41.1, "asymmetry": 0.09, "Vzz_axis": "at 88° to its shortest bond (to Sb)", "isotope": "121Sb", "quadrupole_coupling_size_MHz": 540, "highest_NQR_line_MHz": 162}, "Sb7": {"Vzz_1e21_V_per_m2": -40.6, "asymmetry": 0.08, "Vzz_axis": "at 89° to its shortest bond (to Sb)", "isotope": "121Sb", "quadrupole_coupling_size_MHz": 533, "highest_NQR_line_MHz": 160}, "Sb8": {"Vzz_1e21_V_per_m2": 21.5, "asymmetry": 0.46, "Vzz_axis": "at 29° to its shortest bond (to Sb)", "isotope": "121Sb", "quadrupole_coupling_size_MHz": 282, "highest_NQR_line_MHz": 81.6}, "Sb9": {"Vzz_1e21_V_per_m2": 16.8, "asymmetry": 0.98, "isotope": "121Sb", "quadrupole_coupling_size_MHz": 220, "highest_NQR_line_MHz": 58.5}, "Sb10": {"Vzz_1e21_V_per_m2": -37.7, "asymmetry": 0.09, "Vzz_axis": "at 90° to its shortest bond (to Sb)", "isotope": "121Sb", "quadrupole_coupling_size_MHz": 496, "highest_NQR_line_MHz": 148}}}, "ground_state": {"method": "r²SCAN+rVV10", "program": "our DFT code", "energy_above_hull_meV_per_atom": 19, "magnetic_order_without_4f_moments": "none"}, "notes_on_the_results": {"notes": ["In 10²¹ V/m², Vzz comes out as −5.83 (asymmetry 0.85) at Ho1, −1.39 (asymmetry 0.39) at Ho2, +3.48 (asymmetry 0.69) at Ho3 and −3.0 (asymmetry 0.08) at Ho4. That isn't given as a value, since the 4f electrons are frozen as a round shell, which leaves out their own gradient.", "At Sb1, a coarser mesh of k-points changes the gradient by 8%.", "At Sb5, a coarser mesh of k-points changes the gradient by 5%.", "By Löwdin's projections, Sb2's p orbital along the axis of Vzz holds 1.39 electrons, and the two across it 0.93 each on average; Sb3's p orbital along the axis of Vzz holds 1.41 electrons, and the two across it 0.97 each on average; Sb6's p orbital along the axis of Vzz holds 1.41 electrons, and the two across it 0.99 each on average. These counts move charge from anions to cations, so they compare only between sites with like neighbours, and to about 0.03 electron. In our tests such counts followed large changes of a gradient, but not always those of about 10%.", "Where the asymmetry is near 1, Vzz's sign and axis say little."]}, "run_times": {"this_property": ["Our DFT code, r²SCAN+rVV10 single point with electric field gradients, 2 runs (28 atoms): 37 s (72 k-points) and 73 s (140 k-points) on 16 vCPUs.", "Our DFT code, r²SCAN+rVV10 single point (28 atoms, 120 k-points): 2.1 min on 16 vCPUs (Intel Xeon).", "Together these used 63 vCPU-minutes."]}}